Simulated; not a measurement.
{"formula": "HfTiCoRh", "space_group": "F-43m", "property": "magnetic ground state among collinear orders", "method": {"name": "r²SCAN", "program": "dft", "known_error": "On metals of V to Ni other than oxides and halides in our tests, it told rightly whether a magnet has a net moment or is an antiferromagnet in 82 of 96, made strong magnets' net moments 14% too large on average, and gave moments to 13 of 22 that have no magnetic order. Its competing phases and elements may have used any of our builds. Put on one zero, their energies agreed within 0.13 meV per atom in nine of ten, but about one magnetic run in fifty ended in another state."}, "notes": ["The moments are spins alone, and a site's is that within a sphere whose radius is about 0.4 of its atom's shortest bond.", "The values with spin–orbit coupling rest on a further run, with no atom moved and the spins started along c. All the others leave it out.", "The polarisation is averaged over about 0.1 eV.", "Moments that are too large can reverse the polarisation's sign, as they do in iron.", "r²SCAN puts the magnetic metals Cr, Fe and Co too low in energy beside many of their compounds, so one that has been made can seem unstable, most of all where that element is among its competing phases.", "In our tests r²SCAN made most magnetic metals' net moments too large, a few by over half. A weak moment can be several times too large, and even a large one may not be real."], "caution": "Some of these results are doubtful; see the notes after them.", "structure": {"cell": {"a": 6.281}, "sites": [["Hf", "4a", 0, 0, 0], ["Ti", "4b", 0.5, 0.5, 0.5], ["Co", "4c", 0.25, 0.25, 0.25], ["Rh", "4d", 0.75, 0.75, 0.75]], "relaxed_in": "r²SCAN", "starting_structure": "a calculated one from the Alexandria database"}, "values": {"magnetic_order": "ferromagnetic", "kind_of_order_is_decided_in_this_method": true, "net_moment_μB_per_formula_unit": 1.74, "magnetisation_T": 0.33, "site_moments_μB": {"Hf": -0.07, "Ti": 0.11, "Co": 1.57, "Rh": 0.33}, "spin_polarisation_at_fermi_level_percent": 53, "with_spin_orbit": {"sizes_of_spin_moments_μB": {"Co": 1.57, "Rh": 0.33}, "net_spin_moment_μB_per_formula_unit": 1.75}, "without_it_on_the_same_k_points": {"sizes_of_spin_moments_μB": {"Co": 1.57, "Rh": 0.34}, "net_spin_moment_μB_per_formula_unit": 1.75}, "list_of_orders": [{"order": "parallel spins", "energy_meV_per_magnetic_atom": 0}, {"order": "spins opposed in 1/4 of the Co–Co pairs at 4.44 Å and half at 6.28 Å", "energy_meV_per_magnetic_atom": 15.7}, {"order": "spins opposed in 2/3 of the Co–Co pairs at 4.44 Å and 1/3 at 6.28 Å", "energy_meV_per_magnetic_atom": 21}, {"order": "spins opposed in half of the Co–Co pairs at 4.44 Å and all at 6.28 Å", "energy_meV_per_magnetic_atom": 26}]}, "ground_state": {"method": "r²SCAN", "program": "dft", "energy_above_hull_meV_per_atom": 97}, "notes_on_the_results": {"notes": ["By their coarse meshes of k-points, the list's energies can be several meV off.", "This is the lowest state found from seven collinear starts. The list's distances and energies, per Co, are from rougher runs with fewer k-points, on the structure relaxed from parallel spins. With the full k-points, and relaxed only where that promised a gain, the best other state of short period (spins opposed in half of the pairs at 4.44 Å and all at 6.28 Å) lies 32 meV per Co higher. An order that turns over less often, as with two layers up and two down, or unevenly, as with one spin in four, lies closer to parallel spins, at +12.8 meV per Co with the full k-points, but isn't counted as the best other state. At least one more order whose period is longer than the shortest in its direction lies closer too, and isn't counted either. The list leaves out further states, from +44 up."]}}